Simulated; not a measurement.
{"formula": "CsRb2PdF5", "space_group": "P4/mbm", "property": "elastic stiffness", "method": {"name": "r²SCAN, from the stresses under strains of about 1% with the atoms relaxed, at 0 K", "program": "dft", "known_error": "In our tests of r²SCAN on semiconductors and insulators without moments, the bulk modulus was typically 6% from the measured one (167 crystals), and the shear modulus 4%, mostly too high (57)."}, "notes": ["The constants are the independent ones, in Voigt's notation, with x along a and y in the plane of a and b.", "The first three moduli are a polycrystal's, as Hill's means of Reuss's and Voigt's bounds, and they give the sound speeds and the Debye temperature. The hydrostatic bulk modulus is a single crystal's, in the limit of zero pressure. The minimum conductivity is Cahill's estimate of what vibrations alone would carry in the same solid fully disordered, at high temperature, and isn't the crystal's.", "An elastically stable crystal can still have unstable vibrations.", "The remaining notes are on the crystal's structure and ground state.", "In our tests on compounds of Rh, Ir, Pd, Pt or Au with oxygen or a halogen, the gap in r²SCAN was typically 30 to 50% narrower than HSE06's, which may itself be too wide."], "structure": {"cell": {"a": 7.552, "c": 6.399}, "sites": [["Cs", "2a", 0, 0, 0], ["Rb", "4h", 0.1749, 0.6749, 0.5], ["Pd", "2d", 0, 0.5, 0], ["F", "2b", 0, 0, 0.5], ["F", "8k", 0.3697, 0.8697, 0.2163]], "relaxed_in": "r²SCAN", "starting_structure": "a calculated one from the Materials Project"}, "values": {"bulk_modulus_GPa": 28.6, "shear_modulus_GPa": 13.6, "young_modulus_GPa": 35.3, "poisson_ratio": 0.29, "elastically_stable": true, "elastic_constants_GPa": {"C11": 42.5, "C12": 17.4, "C13": 22.3, "C33": 51.5, "C44": 14.1, "C66": 15.5}, "density_g_per_cm3": 4.6, "hydrostatic_bulk_modulus_GPa": 28.4, "bulk_modulus_bounds_GPa": [28.4, 28.9], "shear_modulus_bounds_GPa": [13.6, 13.7], "universal_anisotropy_index": 0.07, "bulk_over_shear_modulus": 2.1, "young_moduli_along_x_y_z_GPa": [31.0, 31.0, 34.9], "linear_compressibilities_along_x_y_z_per_TPa": [14.0, 14.0, 7.32], "longitudinal_sound_speed_km_per_s": 3.19, "transverse_sound_speed_km_per_s": 1.72, "mean_sound_speed_km_per_s": 1.92, "debye_temperature_K": 210, "minimum_lattice_thermal_conductivity_W_per_m_K": 0.5}, "ground_state": {"method": "r²SCAN", "program": "dft", "energy_above_hull_meV_per_atom": 0, "magnetic_order": "none"}, "run_times": {"this_property": ["r²SCAN relaxation in a fixed cell for the elastic constants, 5 runs (18 atoms, 48 k-points): from 9 s (1 step) to 15 s (4 steps) on 16 vCPUs (AMD EPYC), summing to 62 s."]}}